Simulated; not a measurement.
{"formula": "Si2Se3S", "space_group": "Cm", "property": "point defect", "of": {"defect": "S vacancy"}, "method": {"name": "HSE06 supercell at one k-point, with the atoms held where r²SCAN+rVV10 left them after a search in PBEsol, and corrected for its size", "program": "VASP 6.6.1, with our DFT code for the band gap and the permittivities, and pydefect 0.10.1 for the correction", "known_error": "Seven anion vacancies' levels were 0.5 eV from measured ones on average."}, "notes": ["Charges from +2 to −2 were calculated, in a supercell of 48 atoms whose images lie 11.5 Å apart. There, at one mean-value k-point, away from Γ, VASP relaxed twelve defect structures with PBEsol, and then, with r²SCAN+rVV10, the best at each charge that the defect held. A relaxation stops, often at its first step in the second functional, once it is predicted to gain under 4 meV more in the first or 8 meV in the second, and that gain is counted. One that runs out of steps may have up to 50 meV left. The size correction (after Kumagai and Oba) uses a static permittivity of 4.0 to 8.8 by axis.", "The remaining notes are on the crystal's structure and ground state.", "The gap in r²SCAN+rVV10 is typically 20 to 30% too narrow, by our tests."], "caution": "Some of these results are doubtful; see the notes after them.", "values": {"host_band_gap_eV": 2.89, "stable_charges": [0, -1], "transition_levels": [{"charges": "0/-1", "above_valence_band_eV": 2.83, "below_conduction_band_eV": 0.06}]}, "structure": {"cell": {"a": 11.293, "b": 5.759, "c": 5.856, "beta": 121.02}, "sites": [["Si", "4b", 0, 0.2467, 0], ["Se", "2a", 0.1249, 0, 0.3472], ["Se", "2a", 0.3727, 0, 0.0863], ["Se", "2a", 0.6225, 0, 0.9012], ["S", "2a", 0.8865, 0, 0.6876]], "relaxed_in": "r²SCAN+rVV10", "starting_structure": "a calculated one from the Open Quantum Materials Database"}, "ground_state": {"method": "r²SCAN+rVV10", "program": "our DFT code", "energy_above_hull_meV_per_atom": 17, "magnetic_order": "none"}, "notes_on_the_results": {"notes": ["VASP then ran HSE06 on three of the defect's structures and on the perfect cell, with the atoms held. Those are the states that were stable in r²SCAN or might become so, and the hybrid hasn't tested any other charge. The valence-band top is the perfect cell's highest level, moved by r²SCAN's step from its k-point to the true top, and the gap of 2.9 eV is HSE06's by our DFT code.", "As the Fermi level rises through the gap, the defect's charge goes from 0 to −1. (0/−1) lies 2.83 eV above the valence-band top and 0.06 eV below the conduction-band bottom. No positive state was found to be stable in the gap.", "Counting from the valence-band top, the study from r²SCAN+rVV10's energies, in the same gap, has (0/−1) at 2.66 eV.", "At a charge of 0, its 2 nearest Si (at first 2.14 Å away) move about 0.05 Å inwards. At a charge of −1, with one unpaired electron and 75% of the atoms' spin on two Si and two Se, its 2 nearest Si (at first 2.14 Å away) move about 0.15 Å inwards.", "The level (0/−1) lies so near the conduction-band bottom that the charge −1 may not be stable. HSE06 often makes so wide a gap too narrow, by a few tenths of an eV or, in the widest, by over 2 eV, so levels may lie further from one edge or both than is given, and one just inside the true gap may be missed."]}, "run_times": {"this_property": ["Our DFT code, r²SCAN single point, 2 runs (6 atoms): 9 s (60 k-points) and 13 s (245 k-points) on 4 vCPUs (AMD EPYC).", "Our DFT code, r²SCAN single point with band energies, 3 runs (6 atoms): from 8 s (60 k-points, bands at 15 k-points) to 16 s (60 k-points, bands at 118 k-points) on 4 vCPUs (AMD EPYC), summing to 36 s.", "Our DFT code, HSE06 single point with band energies (6 atoms, 60 k-points, bands at 3 k-points): 42 s on 16 vCPUs (AMD EPYC).", "Our DFT code, r²SCAN DFPT Γ-point phonons, permittivity and Born charges with their ground state (6 atoms, 120 k-points, further k-points of its own for the field's response): 22 s on 16 vCPUs (AMD EPYC).", "pydefect, finite-size charge corrections, 13 runs: 2 to 3 s each on 4 vCPUs (AMD EPYC), summing to 31 s.", "Its runs, timed or not, include those on the perfect crystal, and the semilocal search for the defect's structures."]}}